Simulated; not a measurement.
{"formula": "HgCd2Se3", "space_group": "Cc", "property": "point defect", "of": {"defect": "Se on Cd's site", "site": ["Cd", "4a", 0.4986, 0.083, 0.5007]}, "method": {"name": "HSE06 supercell at one k-point, with the atoms held where r²SCAN+rVV10 left them after a search in PBEsol, and corrected for its size", "program": "VASP 6.6.1, with our DFT code for the band gap and the permittivities, and pydefect 0.10.1 for the correction", "known_error": "This sort of defect wasn't checked systematically, but donors' levels deeper than 0.1 eV were 0.3 eV from measured ones on average, and anion vacancies' 0.5 eV."}, "notes": ["Charges from +4 to 0 were calculated, in a supercell of 48 atoms whose images lie 11.4 Å apart. There, at one mean-value k-point, away from Γ, VASP relaxed 16 defect structures with PBEsol, and then, with r²SCAN+rVV10, the best at each charge that the defect held. A relaxation stops, often at its first step in the second functional, once it is predicted to gain under 4 meV more in the first or 8 meV in the second, and that gain is counted. One that runs out of steps may have up to 50 meV left. The size correction (after Kumagai and Oba) uses a static permittivity of 12.6 to 13.7 by axis, from our DFT code's perturbation theory with r²SCAN. That functional gives this crystal a direct gap of only 0.48 eV, so the permittivity is a rough one, from a coarse k-mesh that avoids the points of high symmetry. Of two sites it is on the one that is lowest at a charge of +4, by 0.01 eV in PBEsol. Its other charges were started only there, and on another site its levels may differ.", "The remaining notes are on the crystal's structure and ground state.", "With spin–orbit coupling a gap in r²SCAN+rVV10 is usually too narrow, so it needn't be nearer the real one than the gap without."], "caution": "Some of these results are doubtful; see the notes after them.", "values": {"host_band_gap_eV": 0.94, "stable_charges": [2, 1, 0], "further_charges_may_be_stable": true, "transition_levels": [{"charges": "+2/+1", "above_valence_band_eV": 0.21, "below_conduction_band_eV": 0.73}, {"charges": "+1/0", "above_valence_band_eV": 0.44, "below_conduction_band_eV": 0.49}]}, "structure": {"cell": {"a": 7.488, "b": 12.97, "c": 7.495, "beta": 109.52}, "sites": [["Hg", "4a", 0, 0.0839, 0], ["Cd", "4a", 0.0005, 0.25, 0.5007], ["Cd", "4a", 0.4986, 0.083, 0.5007], ["Se", "4a", 0.3732, 0.4159, 0.1234], ["Se", "4a", 0.3744, 0.2486, 0.627], ["Se", "4a", 0.3773, 0.0836, 0.127]], "relaxed_in": "r²SCAN+rVV10", "starting_structure": "a calculated one from the Alexandria database"}, "ground_state": {"method": "r²SCAN+rVV10", "program": "our DFT code", "energy_above_hull_meV_per_atom": 12, "magnetic_order": "none"}, "notes_on_the_results": {"notes": ["VASP then ran HSE06 on three of the defect's structures and on the perfect cell, with the atoms held. Those are the states that were stable in r²SCAN or might become so, and the hybrid hasn't tested any other charge. The valence-band top is the perfect cell's highest level, moved by r²SCAN's step from its k-point to the true top, and the gap of 0.9 eV is HSE06's by our DFT code. These values leave out spin–orbit coupling, which narrows the ground state's gap by 0.10 eV.", "As the Fermi level rises through the gap, the defect's charge goes from +2 to +1, then 0. (+2/+1) lies 0.21 eV above the valence-band top and 0.73 eV below the conduction-band bottom. (+1/0) lies 0.44 eV above the valence-band top and 0.49 eV below the conduction-band bottom. No negative state was found to be stable in the gap.", "Counting from the valence-band top, the study from r²SCAN+rVV10's energies, in the same gap, has (+2/+1) at 0.16 eV; (+1/0) at 0.43 eV.", "At a charge of +2, it has 4 Se at 2.54 to 2.63 Å, where Cd had 4 Se at 2.64 Å. At a charge of +1, with one unpaired electron and 79% of the atoms' spin on two Se, it has 3 Se at 2.52 to 2.59 Å, where Cd had 4 Se at 2.64 Å (of which 1 Se is now 3.08 Å away), and lies 0.6 Å off the site. At a charge of 0, it has 3 Se at 2.56 to 2.60 Å, where Cd had 4 Se at 2.64 Å (of which 1 Se is now 3.41 Å away), and lies 1.0 Å off the site.", "No run was made at a negative charge, since the search stops where PBEsol shows no level of the defect's own for more electrons, so such a state isn't ruled out. That near the valence-band top, and at so high a charge, (+2/+1) may not lie in the gap at all, given the error of the correction for the cell's size. Not every starting structure settled in the search for a distortion that traps an electron at a charge of +2, so a lower state at a charge of +1 may have been missed.", "Places off the site weren't searched at a charge of +4, and so small an ion may lie lower at one. Only the nearest neighbours are listed, so longer bonds may be left out.", "The charge +1 is stable by only 0.12 eV, which is within this method's error, so it may not be stable at all.", "The remaining notes are on the crystal's structure and ground state.", "In r²SCAN+rVV10, a gap as narrow as this crystal's is often half the real one, or less."]}, "run_times": {"this_property": ["Our DFT code, r²SCAN single point, 2 runs (12 atoms): 16 s (3×3×3 k-mesh) and 46 s (5×5×5 k-mesh) on 4 vCPUs (AMD EPYC).", "Our DFT code, r²SCAN single point with band energies (12 atoms, 84 k-points, bands at 136 k-points): 34 s on 16 vCPUs (AMD EPYC).", "Our DFT code, r²SCAN single point with band energies, 2 runs (12 atoms): 28 s (63 k-points, bands at 4 k-points) and 34 s (84 k-points, bands at 5 k-points) on 4 vCPUs (AMD EPYC).", "Our DFT code, HSE06 single point (12 atoms, 60 k-points): 2.1 min on 32 vCPUs (AMD EPYC).", "Our DFT code, r²SCAN DFPT permittivity and Born charges with their ground state (12 atoms, 3×3×3 k-mesh): 4.6 min on 16 vCPUs (AMD EPYC).", "Our DFT code, r²SCAN DFPT Γ-point phonons with their ground state (12 atoms, 3×3×3 k-mesh): 34 min on 16 vCPUs (AMD EPYC).", "pydefect, finite-size charge corrections, 23 runs: 2 to 3 s each on 4 vCPUs, summing to 53 s.", "Its runs, timed or not, include those on the perfect crystal, and the semilocal search for the defect's structures."]}}